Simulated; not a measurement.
{"formula": "C15H10ClNOS2", "space_group": "P-1", "property": "Bader charges", "method": {"name": "r²SCAN+rVV10, with Bader's analysis of the density", "program": "our DFT code", "known_error": "In our tests on over 100 crystals, our DFT code's and VASP's mean charges of an element differed by 0.01 e in the median, and by about 0.3 e at most, in perchlorates, where our DFT code's match a calculation with all the electrons."}, "notes": ["Sites are numbered by element in the order of the structure's list, and are given only where an element's atoms differ by 0.05 e or more.", "A Bader charge is not an oxidation state: in a salt it's usually smaller, and in an alloy it also counts how the atoms share the space.", "Our own script averages the atoms' charges, and gives any maximum of the density on a bond between two like atoms of a non-metal or metalloid to those atoms.", "The remaining notes are on the crystal's structure and ground state.", "In a crystal of molecules, the gap in r²SCAN+rVV10 was typically 35 to 45% narrower than by G₀W₀ in our tests."], "values": {"mean_charges_e": {"C": 0.1, "H": 0.07, "O": -1.17, "N": -1.26, "S": 0.21, "Cl": -0.26}, "charges_of_unlike_sites_e": {"C1": 0.0, "C2": -0.03, "C3": 0.03, "C4": 0.02, "C5": -0.04, "C6": -0.03, "C7": -0.03, "C8": -0.09, "C9": -0.02, "C10": -0.03, "C11": 0.94, "C12": 0.49, "C13": 0.53, "C14": 0.0, "C15": -0.23, "H1": 0.07, "H2": 0.06, "H3": 0.09, "H4": 0.1, "H5": 0.11, "H6": 0.04, "H7": 0.06, "H8": 0.07, "H9": 0.09, "H10": 0.05, "S1": 0.29, "S2": 0.13}, "mean_basin_volumes_Å3": {"C": 10.1, "H": 6.4, "O": 17.6, "N": 15.4, "S": 25.0, "Cl": 30.1}}, "structure": {"cell": {"a": 8.046, "b": 7.914, "c": 10.525, "alpha": 91.27, "beta": 97.2, "gamma": 94.36}, "sites": [["C", "2i", 0.0042, 0.2261, 0.4986], ["C", "2i", 0.0865, 0.6328, 0.7372], ["C", "2i", 0.076, 0.406, 0.3254], ["C", "2i", 0.1184, 0.332, 0.4432], ["C", "2i", 0.1565, 0.8103, 0.5662], ["C", "2i", 0.1533, 0.9511, 0.1538], ["C", "2i", 0.2018, 0.7409, 0.6844], ["C", "2i", 0.195, 0.5274, 0.2681], ["C", "2i", 0.2091, 0.8665, 0.053], ["C", "2i", 0.2618, 0.9964, 0.2662], ["C", "2i", 0.2779, 0.3571, 0.0609], ["C", "2i", 0.3769, 0.8278, 0.0648], ["C", "2i", 0.3935, 0.2732, 0.9867], ["C", "2i", 0.428, 0.9576, 0.2809], ["C", "2i", 0.4858, 0.8737, 0.1793], ["H", "2i", 0.0411, 0.1729, 0.591], ["H", "2i", 0.0235, 0.9815, 0.1468], ["H", "2i", 0.1216, 0.5757, 0.8285], ["H", "2i", 0.1256, 0.8264, 0.9672], ["H", "2i", 0.1298, 0.5869, 0.1859], ["H", "2i", 0.2457, 0.8928, 0.5227], ["H", "2i", 0.2145, 0.0641, 0.3429], ["H", "2i", 0.2521, 0.6255, 0.3381], ["H", "2i", 0.3266, 0.7678, 0.7359], ["H", "2i", 0.4896, 0.0074, 0.6315], ["O", "2i", 0.132, 0.3707, 0.0181], ["N", "2i", 0.4497, 0.7445, 0.9734], ["S", "2i", 0.3172, 0.1915, 0.8335], ["S", "2i", 0.374, 0.4326, 0.2134], ["Cl", "2i", 0.3216, 0.3699, 0.5225]], "relaxed_in": "r²SCAN+rVV10", "starting_structure": "a measured one from the Crystallography Open Database"}, "ground_state": {"method": "r²SCAN+rVV10", "program": "our DFT code", "energy_above_hull_meV_per_atom": 243, "magnetic_order": "none"}, "notes_on_the_results": {"notes": ["The remaining notes are on the crystal's structure and ground state.", "Its volume ends 7% smaller than in the measured structure from which it began. The calculation leaves out thermal and zero-point expansion."]}, "run_times": {"this_property": ["Our DFT code, r²SCAN+rVV10 single point with Bader charges (60 atoms, 60 k-points): 38 s on 16 vCPUs (Intel Xeon)."]}}